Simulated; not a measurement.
{"formula": "Na2Hg(SO4)2", "space_group": "C2/c", "property": "relaxed structure and formation energy", "method": {"name": "r²SCAN", "program": "dft", "known_error": "On oxides and halides in our tests, it missed measured formation enthalpies by 0.07 eV per atom and volumes by 1% on average. Its competing phases and elements may have used any of our builds. Put on one zero, their energies agreed within 0.13 meV per atom in nine of ten, but about one magnetic run in fifty ended in another state."}, "notes": ["A learned potential took the relaxation's first steps, and DFT finished it. No distortion of lower symmetry was looked for, except any that an order of spins or orbitals brings, so the crystal may be unstable against one.", "The values with spin–orbit coupling rest on a further run, with no atom moved. All the others leave it out.", "The hull is built from a list of measured and predicted phases of these elements, in the same method. Most of those were relaxed by a learned potential and then loosely by DFT, which in a few left the potential's cell as it was.", "A label such as O1 counts that element's sites, in the structure's order.", "Our list of phases has no other structure of this formula, so none was compared.", "The gap in r²SCAN is typically 20 to 30% too narrow, by our tests."], "structure": {"cell": {"a": 10.006, "b": 8.318, "c": 8.688, "beta": 112.84}, "sites": [["Na", "8f", 0.1368, 0.0607, 0.4422], ["Hg", "4e", 0, 0.5613, 0.25], ["S", "8f", 0.1957, 0.2834, 0.1956], ["O", "8f", 0.123, 0.1276, 0.139], ["O", "8f", 0.1522, 0.4053, 0.0622], ["O", "8f", 0.1433, 0.2321, 0.7333], ["O", "8f", 0.1567, 0.3417, 0.3368]], "relaxed_in": "r²SCAN", "before_relaxation": {"source": "a guess, made by putting other elements into another crystal's structure, and relaxing or resizing it with learned potentials", "space_group": "C2/c", "cell": {"a": 9.968, "b": 8.249, "c": 8.783, "beta": 112.28}, "sites": [["Na", "8f", 0.1377, 0.0593, 0.4407], ["Hg", "4e", 0, 0.5586, 0.25], ["S", "8f", 0.1938, 0.2857, 0.1901], ["O", "8f", 0.1214, 0.1297, 0.1296], ["O", "8f", 0.1439, 0.4159, 0.0659], ["O", "8f", 0.1455, 0.2267, 0.7533], ["O", "8f", 0.1602, 0.3348, 0.337]]}}, "values": {"formation_energy_eV_per_atom": -1.586, "energy_above_hull_meV_per_atom": 0, "cohesive_energy_eV_per_atom": 3.99, "band_gap_eV": 3.03, "gap_is_direct": false, "least_direct_gap_eV": 3.46, "density_g_per_cm3": 4.37, "volume_Å3_per_atom": 12.82, "magnetic_order": "none", "formation_energy_with_spin_orbit_eV_per_atom": -1.582, "band_gap_with_spin_orbit_eV": 2.99, "least_direct_gap_with_spin_orbit_eV": 3.45, "dimensions_of_bonding": 3, "is_polar": false, "nearest_neighbours_Å": {"S–O": 1.47, "Hg–O": 2.28, "Na–O": 2.35}, "neighbours": {"Na": "8 O at 2.35 to 3.05 Å [2 more O at 3.57 to 3.58 Å]", "Hg": "6 O (2 at 2.28, 2 at 2.33 and 2 at 2.56 Å) [2 more O at 2.93 Å]", "S": "4 O (2 at 1.47, 1 at 1.49 and 1 at 1.50 Å)", "O1": "1 S at 1.47 Å and 3 Na (1 at 2.36, 1 at 2.48 and 1 at 2.64 Å)", "O2": "1 S at 1.47 Å, 1 Na at 2.49 Å and 1 Hg at 2.56 Å", "O3": "1 S at 1.49 Å, 1 Hg at 2.28 Å (S–O–Hg 130°) and 2 Na at 2.88 and 3.05 Å", "O4": "1 S at 1.50 Å, 1 Hg at 2.33 Å and 2 Na at 2.35 and 2.55 Å"}, "shortest_distances_of_other_pairs_Å": {"Na–S": 3.06, "Na–Na": 3.4, "Na–Hg": 3.72}, "lowest_mixture_of_other_formulas": [{"formula": "Na2SO4", "space_group": "Fddd", "share_of_atoms": 0.538, "formation_energy_eV_per_atom": -1.969, "structure_is_from": "the Materials Project"}, {"formula": "HgSO4", "space_group": "Pmn2_1", "share_of_atoms": 0.462, "formation_energy_eV_per_atom": -1.135, "structure_is_from": "the Materials Project"}], "energy_above_that_mixture_meV_per_atom": -2}, "notes_on_the_results": {"notes": ["Through its 8 O, Na shares edges with 5 Na, 1 Hg and 3 S, and corners with 3 Hg and 2 S. Through its 6 O, Hg shares edges with 2 Na, and corners with 6 Na and 6 S. Through its 4 O, S shares edges with 3 Na, and corners with 2 Na and 3 Hg.", "The formation energy is relative to bcc Na, solid Hg, orthorhombic S₈ and O₂ molecules.", "No moments survive from a start with parallel spins.", "The band gap is indirect, from a point near k = (0.93, 0, −0.73) to Γ. The least direct gap lies at Γ. Here k is in the reciprocal axes of the conventional cell."]}, "run_times": {"relaxation_and_ground_state": ["The learned potential PET-MAD, first guess at the structure, which DFT may not use (26 atoms): 10 s on 4 vCPUs (Intel Xeon).", "r²SCAN single point, 2 runs (26 atoms): 12 s (32 k-points, spin-polarised) and 12 s (147 k-points) on 16 vCPUs (Intel Xeon).", "r²SCAN single point (26 atoms, 18 k-points): 13 s on 4 vCPUs (Intel Xeon).", "r²SCAN relaxation (26 atoms, 32 k-points, 10 steps): 18 s on 16 vCPUs (Intel Xeon).", "r²SCAN single point with band energies, 2 runs (26 atoms, 32 k-points): 12 s (bands at 22 k-points) and 22 s (bands at 89 k-points) on 16 vCPUs (Intel Xeon).", "r²SCAN+SOC single point with band energies (26 atoms, 18 k-points, bands at 12 k-points): 23 s on 16 vCPUs (Intel Xeon).", "Together these used 28 vCPU-minutes."]}}